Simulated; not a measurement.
{"film": "amorphous In–Ga–Zn oxide (In:Ga:Zn = 5:1:6)", "defect": "a proton", "series": "Protons in whole cells of amorphous In–Ga–Zn oxides, from film to film", "method": "Plane-wave PAW DFT in our DFT code, at the one k-point (¼, ¼, ¼) and at the film's own fixed lattice. r²SCAN found the structures, with the middle of a smooth cutoff at 330 eV in the searches and then at 540 eV. HSE06, DD-PBE0 and HISS are single points at those structures, at 510 eV. DD-PBE0 has 1/ε∞ = 0.256 of exact exchange, by the film's calculated ε∞, and HISS is a double range-separated hybrid. An even number of electrons was relaxed without spin, and then tested for a lower magnetic state in r²SCAN, but not in the hybrids. \"HSE06, relaxed\" has each structure converged again in HSE06. The search alone was at the k-point (½, ½, ½). A site is named by the metals about its O in the perfect film. The proton was relaxed from three starts on every O, and from more on the lower ones, with no anneal of the film. The hydride was relaxed in holes throughout the cell, and again about the lowest. A minimum or a hop wasn't kept if its atoms that move over 0.5 Å are 20 or more, and form a chain across the cell, and so join their own images. A glass can relax for good when it's disturbed. So at low or limiting minima the defect was undone and the film relaxed, and any gain of over 0.05 eV was added back there, and at each minimum that is nearer to that film than to the first. That test can miss a gain, so a low site may still owe some of its depth to one. It can also find a gain that a form hadn't taken, which puts that form too high. At −1, H was also searched throughout the cell as a hydroxyl beside two electrons that metals trap, mostly by drawing two metals together as the O between them made way. That search was at (¼, ¼, ¼), and passed over any form whose undoing left the glass itself lower. Each such form has its own correction for images. It had no hops, so how fast it arises is unknown. The table's energies are r²SCAN single points at 540 eV on the search's structures. An O's lowest minimum may also be one that the search for hops came upon, and the low sites were searched hardest. The cell's lowest were relaxed again at 540 eV. A linear fit of ours, of the hybrids' energies to interatomic distances, then picked any further minima of charge +1 that a hybrid might put under the lowest, and up to three of those were converged too. One was passed over if it lay in another relaxed film, or if its own or a neighbour's undoing showed a gain in r²SCAN, or by that fit one of over half its depth in a hybrid. No value is the fit's. A formation energy has the Fermi level at the same method's conduction edge, with the atoms at rest, counts O from ½O₂ and H from ½H₂, and has Kumagai and Oba's correction for a charge's images, as the mean over the cell's converged structures at that charge. The level is the Fermi level at which the lowest forms that were found at the two charges tie, wherever they lie in the cell. It's counted from that edge, so one in the gap is negative. Lengths, charges and harmonic wavenumbers are r²SCAN's. In, Ga and Zn count as bonded to O within 2.65, 2.35 and 2.5 Å, and to H within 2.45, 2.2 and 2.25. A bond to O is broken or made if it passes that by 0.15 Å on both sides.", "film's_making": "The film is modelled by 7 cubic, periodic and stoichiometric cells of 162 atoms, with no surface and no hydrogen of their own. A learned potential cooled each from a melt, at 10 K/ps from 1,900 to 700 K, at no pressure. 1 more of this film's cells was dropped for beginning to crystallise. r²SCAN relaxed the cells to zero pressure, though a cube keeps a shear stress of about 1 GPa, and aged them: it put a vacancy (neutral, and +2) or a proton at each O, or a hydride beside each metal atom, relaxed, undid that and relaxed again, and kept any form that was over 0.04 eV lower with no O–O or metal–metal bond. A wider search can still find lower ones. A sputtered or ALD film isn't made so, and its structure may differ.", "known_errors": "In six cells of different compositions, r²SCAN's search for the proton went on with more starts at every O and about 70% more hops, which lowered the lowest site in one, by 0.06 eV. An anneal by a learned potential, of 32 ps at up to 900 K, then led to a deeper site in two, by 0.12 and 0.18 eV (9 and 15% of the long-range barrier), or in all six, by up to 0.5, if changes that span the cell count. None of those cells was of lowered density. Some of a site's depth in a hybrid may be a gain of the film's that r²SCAN lacks. The remaining tests were of defects at single sites in such films. Forms in five compositions were relaxed again in cells eight times as large, in r²SCAN at the lower cutoff and with no new search. Some bare vacancies then gave their electrons to the band, and fell by 0.4 to 1.5 eV (30% of r²SCAN's gap or more), so the small cell can hold forms that a film wouldn't. They were all three neutral ones whose filled level lay within 0.3 eV of the conduction edge, three of 13 from there to 0.7, and seven of nine at +1 within 0.6, but none of 13 deeper forms. With electrons kept at the defect, 39 levels moved by 0.05 eV (root mean square; 4% of that gap), and 81 formation energies by 0.06, but 20 others, in which more than five atoms move over 0.5 Å, by 0.18 (15%). At the same structures, 16 r²SCAN levels differed in VASP by 0.04 eV, and 40 formation energies by 0.07 (root mean squares; 3 and 5% of the gap). From each method's conduction edge, 29 levels lay on average 0.57 eV higher in r²SCAN than in the RPA with G₀W₀'s edge, and 0.40 higher in HSE06 (19 and 14% of G₀W₀'s gap). DD-PBE0's and HISS's differed from the RPA's by 2 and 5% of it (root mean squares), though their gaps are 17% wider. Those tests were made before the hydroxyl was searched at −1. With about twice the starts its energy stayed within 0.05 eV at 17 of 24 sites, fell at six, by up to 0.3 eV (about 25% of r²SCAN's gap), and rose at one, by 0.4. A site then also starts from the whole cell's other minima, which lowered about one in eight, by a median of 0.3 eV and up to 1.2. Others may be missed by as much. In cells eight times as large, 20 forms with two electrons trapped beside one H were relaxed again too. Five of the nine whose filled level lay over r²SCAN's conduction edge or within 0.3 eV of it gave them to the band, but none of 11 deeper ones. With their electrons kept, their levels moved by 0.05 eV (root mean square; 3% of r²SCAN's gap). With the hydroxyl, 13 r²SCAN levels differed in VASP by 0.02 eV (2% of the gap), and 11 lay on average 0.57 eV over the RPA's, HSE06's 0.36 over, DD-PBE0's 0.04 under and HISS's 0.06 over (19, 12, 1 and 2% of G₀W₀'s gap). The correction for images puts its whole charge at the H, which by a model of two point charges lowers its level by about 0.02 eV.", "lab_check": "We found no measured thermodynamic level or formation energy of this defect in an amorphous film, so those and their trends with composition are unchecked. r²SCAN and HSE06 make H a shallow donor in crystalline ZnO, In₂O₃ and β-Ga₂O₃, as H or muonium is observed to be, while DD-PBE0 and HISS put its (+1/−1) level 0.3 eV under β-Ga₂O₃'s conduction edge. In dense amorphous InGaZnO₄ each method makes the lowest H⁺ stabler than the lowest H⁻ up to the conduction edge, in all eight cells, and in HSE06 no neutral atom was stable at any of 58 sites, as measured carriers and muons imply. A hydroxyl beside two trapped electrons, which was searched after that check, is stabler than the cell's lowest H⁺ at the edge in one of them in DD-PBE0 and HISS, and in none in r²SCAN or HSE06. With no bar set, H⁻'s filled level there (at the 50 or so sites where it stood out from the valence band) was on average 27% shallower in HSE06 than a measured state that grows with H but may be OH's, and 3 to 6% deeper in HISS and DD-PBE0. Five of hydrogen's harmonic wavenumbers in crystalline ZnO and In₂O₃ were 5.3% from measured ones in r²SCAN (root mean square, with the stretches' anharmonicity taken out), which just misses our bar of 5%. HSE06's gap of amorphous InGaZnO₄ is 21% under measured ones, and DD-PBE0's and HISS's are 8 to 9% over.", "cell": {"name": "cell 7", "atoms": "In30 Ga6 Zn36 O90", "side_Å": 12.73, "film's_density_g/cm³": 6.14, "defects_per_cm³": "5e+20"}, "table_in_r²SCAN": {"columns": "the O and its metals; and at its lowest minimum, H's distances to that O and to the next in Å, the furthest move of an atom of the film in Å, and the energy. Energies are in eV, over the table's lowest.", "rows": ["72 In2GaZn 1.005 1.66 0.9 0.72", "73 In3Zn 1.051 1.52 0.8 1.33", "74 InZn3 0.970 2.13 1.2 0.65", "75 In2Zn 0.974 2.21 0.3 0.54", "76 In3Zn 0.999 1.58 0.8 1.21", "77 In3Zn 0.979 2.08 0.5 1.32", "78 In2Zn4 0.991 1.71 0.7 0.96", "79 InZn3 0.971 2.25 0.8 0.97", "80 In2Zn 0.975 2.05 0.5 0.71", "81 InZn3 1.014 1.53 0.5 1.10", "82 In2GaZn 0.986 1.93 0.8 0.96", "83 InZn3 1.000 1.74 1.3 0.73", "84 GaZn2 0.971 2.53 0.2 0.53", "85 In3Ga 0.985 2.08 0.5 1.58", "86 In2Zn2 0.973 2.07 0.4 0.54", "87 In3Zn 0.980 1.87 0.7 0.90", "88 GaZn3 1.046 1.48 0.6 1.23", "89 InGaZn 0.971 2.22 0.3 1.14", "90 In3Zn 0.974 2.02 1.2 0.05", "91 InGaZn2 0.985 1.80 0.5 1.26", "92 In2Zn2 0.977 1.89 0.5 1.02", "93 In3Zn 0.972 2.18 0.6 0.76", "94 In2Zn 0.978 2.17 0.3 1.19", "95 InZn2 0.996 1.66 0.8 0.62", "96 In2Zn2 0.972 2.05 0.6 0.99", "97 In3Ga 1.041 1.56 0.7 1.15", "98 In3Zn 0.988 1.92 1.4 1.45", "99 In2GaZn 0.975 2.43 1.2 1.41", "100 In3Zn 0.970 2.27 0.5 1.04", "101 In2Zn2 1.004 1.69 0.3 0.58", "102 In2Zn2 0.987 1.77 1.3 0.28", "103 In4 1.021 1.57 1.3 0.46", "104 InZn3 1.025 1.56 0.6 0.69", "105 In2Zn 1.018 1.56 0.8 0.00", "106 In2Zn2 0.975 2.02 1.0 0.47", "107 In2Zn 0.987 1.85 1.2 0.23", "108 In3Zn 0.978 1.91 1.0 0.76", "109 In2Zn 0.974 2.04 0.2 0.19", "110 In3 0.975 2.41 0.4 1.11", "111 In3Zn 0.975 2.00 1.4 0.57", "112 In2Zn2 1.020 1.52 0.7 0.42", "113 In3Zn 0.973 1.98 0.5 0.95", "114 In3Ga 1.020 1.58 0.7 1.27", "115 In2Zn2 1.022 1.58 0.6 0.97", "116 InZn3 0.973 2.06 0.5 0.51", "117 InZn3 0.970 2.36 0.9 1.14", "118 Zn4 1.042 1.52 1.0 1.41", "119 In3Ga 0.983 1.80 1.0 0.39", "120 In2Zn 0.986 2.14 0.4 1.17", "121 In2Ga 0.973 2.21 0.8 0.89", "122 In2Zn2 1.028 1.57 0.7 1.15", "123 In2Zn2 0.970 2.10 0.5 0.89", "124 In3Zn 0.978 1.90 0.5 0.67", "125 In3Zn 0.971 2.39 0.3 1.02", "126 In3Zn 1.046 1.46 0.8 0.33", "127 Zn4 0.995 1.65 1.4 0.77", "129 InZn2 0.970 1.90 0.9 0.31", "130 InGaZn2 1.004 1.65 1.2 0.30", "131 InZn3 0.975 2.20 0.8 0.97", "132 In2Zn2 0.971 2.16 0.5 0.65", "133 InZn3 0.974 2.14 0.4 0.57", "134 InZn3 0.997 1.64 1.0 0.80", "135 In2Ga 0.980 1.98 0.2 0.98", "136 GaZn3 0.993 1.81 1.3 1.02", "137 In2Zn2 0.979 2.01 0.8 0.73", "138 InZn3 0.971 2.39 1.0 0.78", "139 InGaZn2 0.984 1.96 0.4 1.78", "140 GaZn2 1.018 1.51 0.6 0.71", "141 In2Zn2 1.053 1.41 0.8 0.59", "142 In3Zn 0.996 1.68 0.5 0.38", "143 In2Zn2 0.996 1.60 1.1 0.75", "144 GaZn3 0.999 1.67 1.0 1.08", "145 InZn3 0.971 2.17 0.4 1.12", "146 InZn3 0.989 1.88 0.6 1.28", "147 In2Zn 0.974 2.23 0.5 0.58", "148 InZn3 1.029 1.64 1.2 1.19", "149 In2Ga 0.995 1.93 0.5 0.83", "150 InZn3 0.980 2.10 0.7 1.47", "151 In2Zn2 0.971 1.83 0.8 1.12", "152 In2Zn2 0.975 2.10 0.9 0.93", "153 InZn3 0.978 2.11 0.7 0.70", "154 In2Zn2 0.972 1.97 0.6 1.41", "155 In3Zn 1.031 1.50 0.7 0.28", "156 In2Zn2 0.977 2.08 0.7 0.35", "157 InGaZn 0.973 2.33 0.3 1.02", "158 In2GaZn 0.966 2.60 0.8 0.71", "159 InGaZn 0.969 2.63 0.2 0.92", "160 In3Zn 0.970 2.54 1.2 0.98", "161 In2Zn2 0.999 1.69 0.4 0.56"], "mean_eV": 0.84, "standard_deviation_eV": 0.36, "mean_by_metals_eV": {"In2Zn": "0.58 at 8 sites", "In2Zn2": "0.76 at 19 sites", "In3Zn": "0.82 at 17 sites", "In2Ga": "0.90 at 3 sites", "InZn3": "0.92 at 16 sites", "In2GaZn": "0.95 at 4 sites", "InGaZn": "1.03 at 3 sites", "In3Ga": "1.10 at 4 sites", "GaZn3": "1.11 at 3 sites", "InGaZn2": "1.11 at 3 sites"}}, "O_on_which_no_minimum_was_kept": {"Ga2Zn": 1}, "cell's_gap_eV": {"r²SCAN": 1.12, "HSE06": 2.21, "DD-PBE0": 2.95, "HISS": 3.11, "HSE06, relaxed": 2.25}, "lowest_at_charge_+1": [{"site": "O 105 (In2Zn)", "its_metals_in_the_perfect_film_(and_how_many_O_each_has)": "Zn at 1.91 Å (4 O), In at 2.02 Å (5 O), In at 2.12 Å (6 O)", "hydrogen_is": "a hydroxyl", "hydrogen": [{"nearest_O_Å": 1.013, "next_O_Å": 1.58, "between_those_O_Å": 2.59, "nearest_O's_metals": "Zn at 2.01 Å (4 O), In at 2.16 Å (6 O), In at 2.29 Å (6 O)", "Bader_charge_e": 0.63}], "H's_wavenumbers_cm⁻¹": [2784, 1188, 1171], "film's_change": {"furthest_move": "O by 0.84 Å", "move_over_0.5_Å": "2 O", "bonds_broken": "1 In–O and 1 Zn–O", "bonds_made": "2 In–O and 1 Zn–O"}, "atoms_within_3.5_Å_xyz": "H 0.00 0.00 0.00; O 0.51 -0.72 -0.50; O -0.94 1.10 0.64; Zn 2.44 -0.73 0.06; Zn -2.31 -0.14 1.14; In 0.67 0.06 -2.51; O 0.78 2.11 -1.40; In -0.89 -2.51 -0.20; O -1.18 -1.67 1.86; Ga -0.11 1.78 2.12; O -2.54 -1.08 -0.55; In -1.37 2.26 -1.08; O -1.28 0.91 -2.78; Zn 2.06 2.45 0.05; O 0.49 0.43 3.22; O 2.42 -1.48 1.91", "formation_energy_eV": {"r²SCAN": -1.47, "HSE06": -1.27, "DD-PBE0": -0.95, "HISS": -0.9, "HSE06, relaxed": -1.24}}, {"site": "O 105 (In2Zn)", "its_metals_in_the_perfect_film_(and_how_many_O_each_has)": "Zn at 1.91 Å (4 O), In at 2.02 Å (5 O), In at 2.12 Å (6 O)", "hydrogen_is": "a hydroxyl", "hydrogen": [{"nearest_O_Å": 1.018, "next_O_Å": 1.56, "between_those_O_Å": 2.58, "nearest_O's_metals": "Zn at 2.01 Å (4 O), In at 2.14 Å (6 O), In at 2.29 Å (6 O)", "Bader_charge_e": 0.63}], "H's_wavenumbers_cm⁻¹": [2696, 1204, 1184], "film's_change": {"furthest_move": "O by 0.83 Å", "move_over_0.5_Å": "2 O", "bonds_broken": "1 Zn–O", "bonds_made": "1 In–O and 1 Zn–O"}, "atoms_within_3.5_Å_xyz": "H 0.00 0.00 0.00; O 0.52 -0.73 -0.49; O -0.93 1.09 0.61; Zn 2.46 -0.72 0.05; In 0.67 0.02 -2.48; Zn -2.31 -0.14 1.12; O 0.77 2.10 -1.44; In -0.90 -2.51 -0.23; Ga -0.10 1.77 2.09; O -1.18 -1.67 1.84; O -2.53 -1.08 -0.57; In -1.37 2.26 -1.11; O -1.30 0.84 -2.75; Zn 2.05 2.46 0.00; O 0.49 0.42 3.18; O 2.43 -1.49 1.89; In 0.58 -1.68 3.01", "formation_energy_eV": {"r²SCAN": -1.47, "HSE06": -1.28, "DD-PBE0": -0.95, "HISS": -0.92, "HSE06, relaxed": -1.25}}, {"site": "O 90 (In3Zn)", "its_metals_in_the_perfect_film_(and_how_many_O_each_has)": "Zn at 2.04 Å (4 O), In at 2.11 Å (6 O), In at 2.30 Å (6 O), In at 2.36 Å (6 O)", "hydrogen_is": "a hydroxyl", "hydrogen": [{"nearest_O_Å": 0.974, "next_O_Å": 2.02, "between_those_O_Å": 2.94, "nearest_O's_metals": "In at 2.23 Å (6 O), In at 2.30 Å (6 O), In at 2.48 Å (6 O)", "Bader_charge_e": 0.58}], "H's_wavenumbers_cm⁻¹": [3586, 900, 804], "film's_change": {"furthest_move": "Zn by 1.21 Å", "move_over_0.5_Å": "3 Zn, 1 Ga and 3 O", "bonds_broken": "1 Ga–O and 4 Zn–O", "bonds_made": "1 In–O, 1 Ga–O and 4 Zn–O"}, "atoms_within_3.5_Å_xyz": "H 0.00 0.00 0.00; O -0.49 -0.34 -0.77; O 1.59 0.80 0.97; O -1.67 -0.86 1.84; In -2.58 -0.61 -0.05; Zn 1.74 2.03 -0.57; In 1.44 -1.30 -2.00; In -0.48 1.13 -2.53; O -0.10 2.67 -1.09; Ga 0.61 1.55 2.36; O 1.76 0.83 -2.14; O -1.13 1.98 2.01; Ga 2.75 -0.58 1.21; Zn -1.53 2.67 0.23; O 2.56 -1.77 -0.25; In -0.23 -2.06 2.68; O -3.03 1.57 -0.40; O -0.27 -0.82 -3.34", "formation_energy_eV": {"r²SCAN": -1.42, "HSE06": -1.31, "DD-PBE0": -1.0, "HISS": -1.17, "HSE06, relaxed": -1.31}}, {"site": "O 90 (In3Zn)", "its_metals_in_the_perfect_film_(and_how_many_O_each_has)": "Zn at 2.04 Å (4 O), In at 2.11 Å (6 O), In at 2.30 Å (6 O), In at 2.36 Å (6 O)", "hydrogen_is": "a hydroxyl", "hydrogen": [{"nearest_O_Å": 0.991, "next_O_Å": 1.78, "between_those_O_Å": 2.77, "nearest_O's_metals": "Zn at 2.07 Å (4 O), In at 2.23 Å (6 O), In at 2.43 Å (6 O)", "Bader_charge_e": 0.61}], "H's_wavenumbers_cm⁻¹": [3211, 1114, 887], "film's_change": {"furthest_move": "O by 0.81 Å", "move_over_0.5_Å": "1 O", "bonds_broken": "1 In–O"}, "atoms_within_3.5_Å_xyz": "H 0.00 0.00 0.00; O -0.31 0.68 -0.65; O 0.50 -1.08 1.32; In -2.22 1.34 0.31; In 1.83 0.84 -1.78; Zn -1.27 0.36 -2.45; In -1.28 -2.17 1.21; O -1.25 1.43 2.15; O 1.49 -1.20 -2.18; O 2.95 0.43 -0.01; In 0.19 0.27 2.97; O -2.82 -0.78 0.88; In 2.62 -1.36 1.30; O -0.98 -3.00 -0.74; Zn 0.90 -2.92 -1.15; O 0.16 1.53 -3.11", "formation_energy_eV": {"r²SCAN": -1.32, "HSE06": -1.17, "DD-PBE0": -0.85, "HISS": -0.86, "HSE06, relaxed": -1.15}}], "lowest_H⁻_at_charge_−1,_from_163_starts": [{"hydrogen_is": "H on metal", "hydrogen": [{"nearest_O_Å": 2.469, "its_metals": "Zn at 1.65 Å (3 O), Zn at 1.69 Å (3 O)", "Bader_charge_e": -0.41}], "H's_wavenumbers_cm⁻¹": [1517, 1235, 526], "film's_change": {"furthest_move": "Zn by 0.80 Å", "move_over_0.5_Å": "2 Zn and 1 O", "bonds_broken": "3 In–O and 1 Zn–O"}, "atoms_within_3.5_Å_xyz": "H 0.00 0.00 0.00; Zn -0.27 -1.02 -1.27; Zn 0.02 1.59 -0.57; O 0.52 0.27 2.40; Zn -2.82 0.18 -0.10; O -1.94 2.04 -0.34; O -2.17 -0.57 -1.83; O 1.71 2.33 0.18; O -0.69 -2.79 -0.38; O 0.07 1.38 -2.57; O 1.28 -1.23 -2.45; O -2.54 -0.91 1.52; O 2.28 -2.00 0.72; In -0.98 -1.00 2.91; In 2.97 -1.37 -1.13", "formation_energy_eV": {"r²SCAN": 0.94, "HSE06": 0.78, "DD-PBE0": 0.45, "HISS": 0.37, "HSE06, relaxed": 0.75}}, {"hydrogen_is": "H on metal", "hydrogen": [{"nearest_O_Å": 2.467, "its_metals": "Zn at 1.65 Å (3 O), Zn at 1.71 Å (3 O)", "Bader_charge_e": -0.42}], "H's_wavenumbers_cm⁻¹": [1520, 1190, 538], "film's_change": {"furthest_move": "Zn by 0.84 Å", "move_over_0.5_Å": "1 Zn and 1 O", "bonds_broken": "1 In–O and 1 Zn–O"}, "atoms_within_3.5_Å_xyz": "H 0.00 0.00 0.00; Zn -0.22 -1.05 -1.25; Zn 0.04 1.61 -0.57; O 0.65 0.37 2.35; Zn -2.76 0.16 -0.12; O -1.92 2.03 -0.31; O -2.12 -0.61 -1.84; O 1.78 2.29 0.12; O 0.12 1.36 -2.57; O -0.62 -2.83 -0.37; O 1.33 -1.27 -2.44; O -2.52 -1.01 1.46; In -1.01 -0.68 2.84; O 2.36 -2.04 0.69", "formation_energy_eV": {"r²SCAN": 0.95, "HSE06": 0.82, "DD-PBE0": 0.48, "HISS": 0.41, "HSE06, relaxed": 0.78}}], "level_(+1/−1)_with_H⁻_alone_at_−1,_from_the_conduction_edge_eV": {"r²SCAN": 1.2, "HSE06": 1.05, "DD-PBE0": 0.72, "HISS": 0.77, "HSE06, relaxed": 1.03}, "methods_agree_on_its_sign": true, "lowest_hydroxyls_beside_two_trapped_electrons_at_charge_−1,_from_405_starts": [{"hydrogen_is": "a hydroxyl", "hydrogen": [{"nearest_O_Å": 1.019, "next_O_Å": 1.56, "between_those_O_Å": 2.58, "nearest_O's_metals": "Zn at 2.04 Å (4 O), In at 2.14 Å (6 O), In at 2.27 Å (5 O)", "Bader_charge_e": 0.63}], "trapped_electrons": {"of_the_highest_filled_level": "In with 3 O has 21% (and gains 0.72 e), Zn with 3 O has 14% (and gains 0.28 e)", "closest_of_those_metals": "In–Zn at 2.52 Å, against 2.97 in the perfect film"}, "H's_wavenumbers_cm⁻¹": [2669, 1209, 1173], "film's_change": {"furthest_move": "O by 2.39 Å", "move_over_0.5_Å": "7 O, 3 In and 1 Zn", "bonds_broken": "5 In–O and 5 Zn–O", "bonds_made": "4 In–O and 4 Zn–O"}, "atoms_within_3.5_Å_xyz": "H 0.00 0.00 0.00; O 0.51 -0.72 -0.52; O -0.92 1.10 0.63; Zn 2.48 -0.70 0.00; Zn -2.31 -0.13 1.17; In 0.70 0.07 -2.50; O -1.08 -1.63 1.75; In -0.72 -2.60 -0.20; O 0.80 2.17 -1.44; Ga -0.11 1.81 2.11; In -1.33 2.32 -1.07; O -1.27 0.91 -2.72; Zn 2.10 2.47 0.00; O 0.49 0.44 3.21; O 2.49 -1.43 1.84; In 0.64 -1.64 3.00", "formation_energy_eV": {"r²SCAN": -0.01, "HSE06": -0.16, "DD-PBE0": -0.48, "HISS": -0.43, "HSE06, relaxed": -0.19}, "notes": ["Here, in r²SCAN, the highest filled level lies over the conduction edge or within 0.3 eV of it, so in a larger cell the band may take its electrons.", "The film doesn't go back once this form is undone, but in r²SCAN stays 0.79 eV over where it began, which could hide a gain of its own."]}, {"hydrogen_is": "a hydroxyl", "hydrogen": [{"nearest_O_Å": 0.967, "next_O_Å": 2.37, "between_those_O_Å": 3.21, "nearest_O's_metals": "Zn at 2.02 Å (4 O), In at 2.21 Å (4 O), In at 2.32 Å (6 O)", "Bader_charge_e": 0.58}], "trapped_electrons": {"of_the_highest_filled_level": "In with 4 O has 19% (and gains 0.55 e), In with 3 O has 16% (and gains 0.49 e)", "closest_of_those_metals": "In–In at 2.74 Å, against 3.23 in the perfect film"}, "H's_wavenumbers_cm⁻¹": [3715, 677, 649], "film's_change": {"furthest_move": "O by 2.31 Å", "move_over_0.5_Å": "2 O, 2 Zn and 1 In", "bonds_broken": "4 In–O and 3 Zn–O", "bonds_made": "1 In–O and 3 Zn–O"}, "atoms_within_3.5_Å_xyz": "H 0.00 0.00 0.00; O -0.01 -0.50 0.83; O 1.21 1.57 -1.30; Zn 0.39 0.57 2.50; Zn -0.52 1.57 -2.26; In 1.90 -1.82 1.06; In -1.62 -1.84 1.53; O 1.56 -2.44 -0.95; O 1.56 1.93 1.94; O -2.35 1.41 -1.80; O -2.88 -1.62 -0.18; In 1.22 3.09 0.24; O -2.96 0.75 1.44; O 3.32 -0.34 0.54; O -0.85 3.28 0.50; In -2.62 2.32 0.13", "formation_energy_eV": {"r²SCAN": 0.2, "HSE06": -0.17, "DD-PBE0": -0.51, "HISS": -0.71, "HSE06, relaxed": -0.2}, "notes": ["The film doesn't go back once this form is undone, but in r²SCAN stays 1.50 eV over where it began, which could hide a gain of its own."]}], "that_level_with_the_lower_of_H⁻_and_a_hydroxyl_beside_two_trapped_electrons_eV": {"r²SCAN": 0.73, "HSE06": 0.57, "DD-PBE0": 0.25, "HISS": 0.23, "HSE06, relaxed": 0.55}, "methods_agree_on_that_one's_sign": true, "note_on_it": "In r²SCAN it rests on a shallow trap, whose electrons the band may take in a larger cell.", "notes": ["The defect was undone at 52 minima of charge +1, and the film gained under 0.05 eV at each."], "run_times": ["rough r²SCAN relaxations of a search, in our DFT code, 53 runs (162 to 163 atoms): 50 to 584 s each on 8 vCPUs (AMD EPYC, Intel Xeon).", "r²SCAN single points at the search's sites, with the search for lower states, in our DFT code, 4 runs (163 atoms): 67 to 126 s each on one H200.", "rough r²SCAN relaxations of a search, in our DFT code, 21 runs (163 atoms): 21 to 58 s each on one H200.", "r²SCAN relaxation and single point, in our DFT code, 9 runs (162 to 163 atoms): 11 to 18 s each on one H200.", "single points in HSE06, DD-PBE0, HISS, with the search for lower states, in our DFT code, 21 runs (162 to 163 atoms): 37 to 69 s each on one H200.", "HSE06 relaxation and single point, in our DFT code, 9 runs (162 to 163 atoms): 20 to 33 s each on one H200.", "single points in r²SCAN, HSE06, DD-PBE0, HISS, with the search for lower states, in our DFT code (162 atoms): 116 s on one H200.", "single points in HSE06, with the search for lower states, in our DFT code (162 atoms): 35 s on one H200.", "the whole cell's rough r²SCAN force constants, by finite differences, in our DFT code, 18 runs (163 atoms): 115 to 160 s each on one H200.", "r²SCAN saddle search and single point, in our DFT code, 12 runs (163 atoms): 13 to 26 s each on one H200.", "HSE06 saddle search and single point, in our DFT code, 12 runs (163 atoms): 23 to 59 s each on one H200.", "the molecule H₂ in each method, in our DFT code (2 atoms): 73 s on one H200.", "r²SCAN saddle search and single point, in our DFT code (163 atoms): 280 s on 8 vCPUs (AMD EPYC).", "single points in HSE06, DD-PBE0, HISS, with the search for lower states, in our DFT code, 2 runs (163 atoms): 42 to 44 s each on one H100.", "HSE06 saddle search and single point, in our DFT code (163 atoms): 30 s on one H100.", "the whole cell's rough r²SCAN force constants, by finite differences, in our DFT code (163 atoms): 169 s on one H100.", "r²SCAN relaxation and single point, in our DFT code, 5 runs (162 to 163 atoms): 149 to 636 s each on 8 vCPUs (AMD EPYC, Intel Xeon).", "HSE06 relaxation and single point, in our DFT code (163 atoms): 25 s on one H100.", "r²SCAN force constants by finite differences, in our DFT code, 8 runs (163 atoms): 12 to 21 s each on one H200.", "rough r²SCAN relaxations of a search, in our DFT code, 107 runs (162 to 163 atoms): 108 to 2,304 s each on 4 vCPUs (AMD EPYC, Intel Xeon).", "single points in HSE06, DD-PBE0, HISS, with the search for lower states, in our DFT code, 2 runs (163 atoms): 975 to 1,950 s each on 16 vCPUs (AMD EPYC, Intel Xeon).", "HSE06 relaxation and single point, in our DFT code, 2 runs (163 atoms): 466 to 477 s each on 16 vCPUs (AMD EPYC).", "r²SCAN force constants by finite differences, in our DFT code, 2 runs (163 atoms): 310 to 1,207 s each on 8 vCPUs (AMD EPYC, Intel Xeon)."]}